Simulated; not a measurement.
{"formula": "Rb2SeS2", "space_group": "Cmc2_1", "property": "effective masses", "method": {"name": "r²SCAN+rVV10 without spin–orbit coupling or phonons, as the bare bands' conductivity masses, averaged over each edge's carriers at 300 K", "program": "The DFT code and BoltzTraP2 26.3.1", "known_error": "We have no test on bands as narrow as its holes', whose masses depend strongly on the functional, and whose real carriers often hop as small polarons, while in our tests the electrons' masses of 12 semiconductors were 8% off HSE06's."}, "notes": ["A carrier's mass is the harmonic mean over directions.", "The distance to the next band is the least at one k-point, among the states within 0.1 eV of the edge.", "Coordinates of k are in the reciprocal axes of the conventional cell.", "The remaining notes are on the crystal's structure and ground state.", "The gap in r²SCAN+rVV10 is typically 20 to 30% too narrow, by our tests."], "values": {"electron_mass_mₑ": 0.59, "electron_masses_by_direction_mₑ": {"along a": 0.32, "along c": 0.57, "along b": 5.3}, "electron_density_of_states_mass_mₑ": 0.96, "effective_density_of_conduction_states_at_300_K_per_cm3": 2.3e+19, "conduction_bottom_at": "zone-boundary point k = (0, 1, 0)", "distance_to_the_next_conduction_band_eV": 0.9, "hole_mass_mₑ": 3.4, "hole_masses_by_direction_mₑ": {"along c": 2.4, "along b": 3.9, "along a": 5.0}, "hole_density_of_states_mass_mₑ": 4.7, "effective_density_of_valence_states_at_300_K_per_cm3": 2.5e+20, "valence_top_at": "near k = (0.75, 0, 0)", "distance_to_the_next_valence_band_eV": 0.17}, "structure": {"cell": {"a": 7.51, "b": 10.455, "c": 7.681}, "sites": [["Rb", "4a", 0, 0.072, 0], ["Rb", "4a", 0, 0.3967, 0.2108], ["Se", "4a", 0, 0.287, 0.6679], ["S", "8b", 0.2331, 0.3381, 0.8359]], "relaxed_in": "r²SCAN+rVV10", "starting_structure": "a calculated one, made by putting other elements into a structure from the Materials Project or the Crystallography Open Database and relaxing it with the learned potential PET-OMat"}, "ground_state": {"method": "r²SCAN+rVV10", "program": "dft", "energy_above_hull_meV_per_atom": 0, "magnetic_order": "none"}, "run_times": {"this_property": ["r²SCAN+rVV10 single point with band energies, 2 runs (10 atoms, 36 k-points): 12 s (bands at 1 k-point) and 14 s (bands at 42 k-points) on 4 vCPUs.", "r²SCAN+rVV10 single point with band energies, 5 runs (10 atoms, 36 k-points): from 7 s (bands at 204 k-points) to 12 s (bands at 320 k-points) on 16 vCPUs (AMD EPYC), summing to 50 s.", "BoltzTraP2, band interpolation and Boltzmann transport (10 atoms, 3 bands, 692 irreducible k-points): 15 s on 4 vCPUs (AMD EPYC).", "Together these used 16 vCPU-minutes."]}}